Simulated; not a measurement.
{"formula": "Zn", "space_group": "P6_3/mmc", "property": "the elastic constants, and the bulk, shear and Young's moduli", "method": {"name": "small strains, starting from the crystal as relaxed in r²SCAN+D3", "program": "our DFT code", "run_in": "r²SCAN+D3", "as_run": ["Our DFT code strained the relaxed crystal, in r²SCAN+D3."], "by_quantity": ["bulk modulus: r²SCAN+D3, Hill's mean"], "in_general": "The cell is strained slightly along each independent direction, its atoms are relaxed, and the elastic constants are read from the stresses, in the ground state's own method and magnetic order. The moduli are Hill's means for a dense polycrystal at 0 K. They say how a perfect crystal gives at first, and nothing of when it yields or breaks. Our DFT code, VASP or ABINIT gives the forces and stresses, and our own scripts fit the constants to them. Outside our DFT code they also relax the atoms, and they correct VASP's stress for its cutoff."}, "notes": ["Our DFT code strained the relaxed crystal, in r²SCAN+D3."], "caution": "Some of these results are doubtful; see the notes after them.", "values": {"bulk_modulus_in_GPa": 90, "shear_modulus_in_GPa": 49, "Young's_modulus_in_GPa": 125}, "structure": {"cell": {"a": 2.61, "c": 4.721}, "sites": [["Zn", "2c", "1/3", "2/3", 0.25]], "relaxed_in": "r²SCAN+D3", "starting_structure": "a measured one from the Crystallography Open Database"}, "notes_on_the_results": {"notes": ["Elastic constants in GPa (atoms relaxed under strains of about 2%, x along a and y in the plane of a and b): C₁₁ = 213, C₁₂ = 53.3, C₁₃ = 73.4, C₃₃ = 79.8, C₄₄ = 52.4.", "A polycrystal, by Hill's mean: bulk modulus 90.0 GPa, shear modulus 49.4 GPa, Young's modulus 125 GPa, Poisson's ratio 0.27. The crystal is so anisotropic that the mean is only a rough guide, since Reuss's and Voigt's bounds put the shear modulus between 41.4 and 57.4 GPa."]}, "run_times": {"this_calculation": ["Our DFT code, r²SCAN+D3 relaxation in a fixed cell for the elastic constants, 4 runs (2 atoms, 16,337 k-points): from 3 s (1 step) to 20 s (2 steps) on 16 vCPUs (AMD EPYC), summing to 41 s."]}}